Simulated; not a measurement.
{"formula": "MgGe(SO4)3", "space_group": "R3c", "property": "elastic stiffness", "method": {"name": "r²SCAN, from the stresses under strains of about 1% with the atoms relaxed, at 0 K", "program": "dft", "known_error": "In our tests of r²SCAN on semiconductors and insulators without moments, the bulk modulus was typically 6% from the measured one (167 crystals), and the shear modulus 4%, mostly too high (57)."}, "notes": ["The constants are the independent ones, in Voigt's notation, with x along a and y in the plane of a and b.", "The first three moduli are a polycrystal's, as Hill's means of Reuss's and Voigt's bounds, and they give the sound speeds and the Debye temperature. The hydrostatic bulk modulus is a single crystal's, in the limit of zero pressure. The minimum conductivity is Cahill's estimate of what vibrations alone would carry in the same solid fully disordered, at high temperature, and isn't the crystal's.", "An elastically stable crystal can still have unstable vibrations.", "The remaining notes are on the crystal's structure and ground state.", "The gap in r²SCAN is typically 20 to 30% too narrow, by our tests."], "caution": "Some of these results are doubtful; see the notes after them.", "structure": {"cell": {"a": 8.139, "c": 22.682}, "sites": [["Mg", "6a", 0, 0, 0.0018], ["Ge", "6a", 0, 0, 0.2024], ["S", "18b", 0.0625, 0.3688, 0.2724], ["O", "18b", 0.0537, 0.2137, 0.5592], ["O", "18b", 0.0902, 0.207, 0.2543], ["O", "18b", 0.1009, 0.463, 0.6242], ["O", "18b", 0.1988, 0.4431, 0.3247]], "relaxed_in": "r²SCAN", "starting_structure": "a calculated one from the Materials Project"}, "values": {"bulk_modulus_GPa": 76.8, "shear_modulus_GPa": 35.8, "young_modulus_GPa": 93.0, "poisson_ratio": 0.3, "elastically_stable": true, "elastic_constants_GPa": {"C11": 112, "C12": 31.3, "C13": 87.6, "C33": 151, "C44": 60.6, "C14": -16.4}, "density_g_per_cm3": 2.95, "hydrostatic_bulk_modulus_GPa": 66.1, "bulk_modulus_bounds_GPa": [66.1, 87.5], "shear_modulus_bounds_GPa": [28.2, 43.5], "universal_anisotropy_index": 3.0, "bulk_over_shear_modulus": 2.14, "young_moduli_along_x_y_z_GPa": [52.3, 52.3, 43.3], "linear_compressibilities_along_x_y_z_per_TPa": [10.2, 10.2, -5.17], "longitudinal_sound_speed_km_per_s": 6.5, "transverse_sound_speed_km_per_s": 3.49, "mean_sound_speed_km_per_s": 3.89, "debye_temperature_K": 496, "minimum_lattice_thermal_conductivity_W_per_m_K": 1.4}, "ground_state": {"method": "r²SCAN", "program": "dft", "energy_above_hull_meV_per_atom": 3, "magnetic_order": "none"}, "notes_on_the_results": {"notes": ["The crystal is so anisotropic that its polycrystal's shear modulus, and what follows from that, is only a rough guide.", "The remaining notes are on the crystal's structure and ground state.", "The crystal's relaxation moved far from the starting structure."]}, "run_times": {"this_property": ["r²SCAN relaxation in a fixed cell for the elastic constants, 5 runs (34 atoms, 4×4×4 k-mesh): from 13 s (3 steps) to 66 s (6 steps) on 16 vCPUs, summing to 3.8 min."]}}